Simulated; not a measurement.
{"formula": "RbKSbF5", "space_group": "Cmcm", "property": "effective masses", "method": {"name": "r²SCAN+rVV10 without spin–orbit coupling or phonons, as the bare bands' conductivity masses, averaged over each edge's carriers at 300 K", "program": "The DFT code and BoltzTraP2 26.3.1", "known_error": "We have no test on bands as narrow as its holes', whose masses depend strongly on the functional, and whose real carriers often hop as small polarons, while in our tests the electrons' masses of 12 semiconductors were 8% off HSE06's."}, "notes": ["A carrier's mass is the harmonic mean over directions.", "The distance to the next band is the least at one k-point, among the states within 0.1 eV of the edge.", "Spin–orbit coupling on its heavy atoms can change the masses markedly.", "Coordinates of k are in the reciprocal axes of the conventional cell.", "The remaining notes are on the crystal's structure and ground state.", "The gap of a halide in r²SCAN+rVV10 is typically 25 to 35% too narrow, by our tests."], "caution": "The crystal's structure or ground state is in some doubt; see the notes after the results.", "structure": {"cell": {"a": 6.235, "b": 13.237, "c": 6.587}, "sites": [["Rb", "4c", 0, 0.2412, 0.25], ["K", "4c", 0, 0.5584, 0.25], ["Sb", "4c", 0, 0.9166, 0.25], ["F", "4c", 0, 0.768, 0.25], ["F", "16h", 0.2387, 0.1131, 0.5355]], "relaxed_in": "r²SCAN+rVV10", "starting_structure": "a calculated one, made by putting other elements into a structure from the Materials Project or the Crystallography Open Database and relaxing it with the learned potential PET-OMat"}, "values": {"electron_mass_mₑ": 1.4, "electron_masses_by_direction_mₑ": {"along c": 1.1, "along a": 1.5, "along b": 1.7}, "electron_density_of_states_mass_mₑ": 2.0, "effective_density_of_conduction_states_at_300_K_per_cm3": 6.9e+19, "conduction_bottom_at": "near k = (0, 1, 0.14)", "distance_to_the_next_conduction_band_eV": 0.17, "hole_mass_mₑ": 11, "hole_masses_by_direction_mₑ": {"along c": 6.3, "along b": 15, "along a": 19}, "hole_density_of_states_mass_mₑ": 13, "effective_density_of_valence_states_at_300_K_per_cm3": 1.1e+21, "valence_top_at": "near k = (0.33, 0, 0)", "distance_to_the_next_valence_band_eV": 0.05}, "ground_state": {"method": "r²SCAN+rVV10", "program": "dft", "energy_above_hull_meV_per_atom": 0, "magnetic_order": "none"}, "notes_on_the_results": {"notes": ["The remaining notes are on the crystal's structure and ground state.", "The crystal's strongest bonds, judged by their lengths, formed layers before its relaxation, and now form a three-dimensional network."]}, "run_times": {"this_property": ["r²SCAN+rVV10 single point with band energies, 5 runs (16 atoms, 36 k-points): from 7 s (bands at 42 k-points) to 24 s (bands at 320 k-points) on 16 vCPUs (Intel Xeon), summing to 96 s.", "r²SCAN+rVV10 single point with band energies (16 atoms, 36 k-points, bands at 2 k-points): 21 s on 4 vCPUs (Intel Xeon).", "BoltzTraP2, band interpolation and Boltzmann transport (16 atoms, 4 bands, 509 irreducible k-points): 4 s on 4 vCPUs (Intel Xeon).", "Together these used 27 vCPU-minutes."]}}